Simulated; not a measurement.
{"formula": "Sc3Ga3Al2", "space_group": "Cmcm", "property": "orbital make-up of the electronic states", "method": {"name": "r²SCAN, with Löwdin's projections of the states", "program": "our DFT code", "known_error": "In our tests on 61 crystals, our DFT code and VASP agreed within 0.05 eV on a centre and 1 point on a share nine times in ten, but another choice of orbitals often changes a share by 10 to 60% of itself, and typically moves a centre by 0.1 eV, or by 0.3 for an early metal's d and 0.7 for a metal's p."}, "notes": ["Our DFT code projects the states on free atoms' orbitals, made orthogonal by Löwdin's method, and our own script averages over energy, so counts and shares are approximate.", "A shell's centre is the mean energy of the middle 80% of its filled states, over all its element's atoms, and its marks are the means around their 10% and 90% points. Its count includes its share of the bonds, so a formally empty shell has one too.", "Energies are from the Fermi level, and states are counted down to −17 eV. A shell may have gaps between its marks, so its centre is a mean and needn't be a level. Weight in a distant band can pull a mark far out, and the centre too.", "Densities of states are of both spins, and are converged to about 5%, except beside narrow peaks and in dips. Those at the Fermi level are averaged over about 0.1 eV, so beside a steep edge they take in its tail.", "The rest of the states lies in shells that aren't named, such as most elements' outer s, or in no orbital, as between the atoms. Most metals' empty p shells aren't projected on, so their neighbours' counts and shares take in part of that weight.", "The d shell of Sc is wide enough to take in part of the neighbours' states, so its weight in the filled states and at the Fermi level can be too high."], "structure": {"cell": {"a": 4.16, "b": 10.396, "c": 13.707}, "sites": [["Sc", "4c", 0, 0.1495, 0.25], ["Sc", "8f", 0, 0.4287, 0.1164], ["Ga", "4c", 0, 0.8663, 0.25], ["Ga", "8f", 0, 0.1063, 0.0437], ["Al", "8f", 0, 0.2814, 0.5999]], "relaxed_in": "r²SCAN", "starting_structure": "a calculated one from the Alexandria database"}, "values": {"filled_shells": {"Sc 3d": {"electrons_per_atom": 1.9, "centre_eV": -1.55, "lower_mark_eV": -5.3, "upper_mark_eV": -0.2}, "Ga 4s": {"electrons_per_atom": 1.1, "centre_eV": -6.93, "lower_mark_eV": -9.5, "upper_mark_eV": -2.7}, "Ga 4p": {"electrons_per_atom": 2.5, "centre_eV": -2.94, "lower_mark_eV": -6.8, "upper_mark_eV": -0.9}, "Al 3p": {"electrons_per_atom": 2.3, "centre_eV": -3.53, "lower_mark_eV": -8.1, "upper_mark_eV": -0.8}}, "states_at_the_fermi_level_per_eV_per_atom": 0.62, "mean_states_per_eV_per_atom_in_ranges_from_the_fermi_level": {"−1.5 to 0 eV": 0.51, "−0.3 to 0 eV": 0.56, "0 to 0.3 eV": 0.61, "0 to 1.5 eV": 0.51}, "shares_at_the_fermi_level_percent": {"Sc 3d": 66, "Ga 4p": 16, "Al 3p": 9, "Ga 4s": 2, "the rest": 7}, "states_at_the_fermi_level_per_eV_per_atom_of_its_element": {"Sc 3d": 1.09, "Ga 4s": 0.03, "Ga 4p": 0.27, "Al 3p": 0.23}}, "ground_state": {"method": "r²SCAN", "program": "our DFT code", "energy_above_hull_meV_per_atom": 46, "magnetic_order": "none"}, "notes_on_the_results": {"notes": ["Within 1.5 eV of the Fermi level the density of states, per eV and atom and averaged over about 0.1 eV, is highest (0.66) at −0.40 eV. Within 1.5 eV of the Fermi level it is lowest (0.33) at +1.10 eV."]}, "run_times": {"this_property": ["Our DFT code, r²SCAN single point with density of states (16 atoms, 243 k-points, 1,445-point k-mesh for the density of states): 50 s on 16 vCPUs (AMD EPYC)."]}}